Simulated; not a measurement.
{"formula": "Mn2Pd3Cu2", "space_group": "C2/m", "property": "relaxed structure and formation energy", "method": {"name": "r²SCAN", "program": "dft", "known_error": "On magnetic metals in our tests, it missed measured formation enthalpies by 0.08 eV per atom and volumes by 2% on average. Its competing phases and elements may have used any of our builds. Put on one zero, their energies agreed within 0.13 meV per atom in nine of ten, but about one magnetic run in fifty ended in another state."}, "notes": ["A learned potential took the relaxation's first steps, and DFT finished it. No distortion of lower symmetry was looked for, except any that an order of spins or orbitals brings, so the crystal may be unstable against one.", "The hull is built from a list of measured and predicted phases of these elements, in the same method. Most of those were relaxed by a learned potential and then loosely by DFT, which in a few left the potential's cell as it was.", "In our tests the cohesive energies of 22 transition metals missed by 0.4 eV per atom on average, and a compound carries its elements' errors in proportion.", "The states at the Fermi level are averaged over about 0.1 eV.", "A label such as Pd1 counts that element's sites, in the structure's order.", "The formation energy is relative to antiferromagnetic δ-Mn (lower in r²SCAN than its usual form), fcc Pd (ferromagnetic in r²SCAN, unlike the real metal; the moments lower that metal by about 10 meV per Pd atom) and fcc Cu.", "Our list of phases has no other structure of this formula, so none was compared.", "r²SCAN can give a metal moments that are too large, or that the real one lacks, and can choose the wrong order."], "structure": {"cell": {"a": 8.299, "b": 3.897, "c": 6.109, "beta": 99.7}, "sites": [["Mn", "4i", 0.2918, 0, 0.847], ["Pd", "2a", 0, 0, 0], ["Pd", "4i", 0.4177, 0, 0.2882], ["Cu", "4i", 0.1376, 0, 0.4339]], "relaxed_in": "r²SCAN", "before_relaxation": {"source": "a calculated one from the Alexandria database", "space_group": "C2/m", "cell": {"a": 8.315, "b": 3.958, "c": 6.195, "beta": 101.23}, "sites": [["Mn", "4i", 0.2937, 0, 0.8413], ["Pd", "2a", 0, 0, 0], ["Pd", "4i", 0.4147, 0, 0.2844], ["Cu", "4i", 0.1376, 0, 0.433]]}}, "values": {"formation_energy_eV_per_atom": -0.319, "energy_above_hull_meV_per_atom": 48, "cohesive_energy_eV_per_atom": 4.11, "band_gap_eV": 0.0, "states_at_fermi_level_per_eV_per_atom": 0.38, "unenhanced_sommerfeld_coefficient_mJ_per_K2_per_mol_of_atoms": 0.9, "density_g_per_cm3": 9.48, "volume_Å3_per_atom": 13.91, "magnetic_order": "antiferromagnetic", "kind_of_order_is_decided_in_this_method": true, "net_moment_μB_per_formula_unit": 0.0, "dimensions_of_bonding": 3, "is_polar": false, "nearest_neighbours_Å": {"Cu–Cu": 2.55, "Mn–Cu": 2.63, "Pd–Cu": 2.63, "Mn–Pd": 2.65}, "neighbours": {"Mn": "3 Cu (1 at 2.63 and 2 at 2.72 Å), 7 Pd at 2.65 to 2.74 Å and 2 Mn at 2.87 Å [cuboctahedron]", "Pd1": "6 Mn (4 at 2.67 and 2 at 2.74 Å), 2 Cu at 2.70 Å and 4 Pd at 2.79 Å [cuboctahedron]", "Pd2": "5 Cu (1 at 2.63, 2 at 2.67 and 2 at 2.72 Å), 4 Mn (2 at 2.65, 1 at 2.68 and 1 at 2.72 Å) and 3 Pd (1 at 2.71 and 2 at 2.79 Å) [cuboctahedron]", "Cu": "3 Cu (1 at 2.55 and 2 at 2.72 Å), 6 Pd at 2.63 to 2.72 Å and 3 Mn (1 at 2.63 and 2 at 2.72 Å) [cuboctahedron]"}, "lowest_mixture_of_other_formulas": [{"formula": "PdCu3", "space_group": "P4/mmm", "share_of_atoms": 0.381, "formation_energy_eV_per_atom": -0.102, "structure_is_from": "the Materials Project"}, {"formula": "Mn7Pd9", "space_group": "I4/mmm", "share_of_atoms": 0.381, "formation_energy_eV_per_atom": -0.521, "structure_is_from": "the Materials Project"}, {"formula": "MnPd", "space_group": "P4/mmm", "share_of_atoms": 0.238, "formation_energy_eV_per_atom": -0.544, "structure_is_from": "the Materials Project"}], "energy_above_that_mixture_meV_per_atom": 48}, "run_times": {"relaxation_and_ground_state": ["The learned potential PET-OMat, first guess at the structure, which DFT may not use (7 atoms): 7 s on 4 vCPUs (Intel Xeon).", "r²SCAN single point (7 atoms, 100 k-points, spin-polarised): 14 s on 4 vCPUs (Intel Xeon).", "r²SCAN single point, 18 runs (spin-polarised): from 9 s (7 atoms, 480 k-points, light settings) to 34 s (14 atoms, 288 k-points, light settings) on 16 vCPUs, summing to 5.2 min.", "r²SCAN relaxation, 5 runs (spin-polarised): from 16 s (14 atoms, 200 k-points, 6 steps) to 33 s (14 atoms, 480 k-points, 5 steps) on 16 vCPUs (AMD EPYC), summing to 1.9 min.", "r²SCAN single point with band energies (14 atoms, 480 k-points, bands at 317 k-points, spin-polarised): 61 s on 16 vCPUs (AMD EPYC).", "Together these used 2.2 vCPU-hours."]}}